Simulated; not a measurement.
{"material": "amorphous SiO₂/largely crystalline HfO₂ with an oxide layer of 75% P and 25% Ta", "family": "dipole layers between amorphous silica and largely crystalline hafnia", "design": {"dopant": "Ta", "codopant": "P", "share": 75}, "added_cations_1e14_per_cm2": {"P": 5.44, "Ta": 1.81}, "method": "Learned potentials made this structure. NEP89 quenched the two films, and PET-MAD relaxed them, and then, with every mass set to 25 u, melted the middle of the stack at 5000 K, held it at 3200 K for 4.5 ps, cooled it to 1400 K in 9 ps and then to 100 K, and relaxed it. r²SCAN at 500 eV (PAW, Γ point, dipole correction) then relaxed it for up to 12 steps, towards 0.12 eV/Å. Atoms tagged 0 stayed where the potentials put them, and those tagged 2 moved as one body. The undoped stacks' and crystalline oxides' values were calculated beforehand in the DFT code, with the same PAW files. A threshold shift is the vacuum step of a blank, which is the same stack with a layer of HfO₂, less this stack's. In trials with P alone, no chain of bonds joined the silica to the hafnia in 3 of 16 cells. The shift of such a cell is that of two separate faces with the oxide between them, and not of a bonded gate stack.", "check_against_measurements": "This method missed its check: for six elements, differences between mean shifts were 0.32 V off, where 0.25 was allowed and predicting no change gives 0.44. That supports a large change's direction, and not its size. The other quantities are unchecked.", "limits": "There is no silicon channel, gate metal or fixed charge, and the layer was put at the interface by hand. The potentials have no explicit long-range electrostatics. PET-MAD's energies favour large dipoles more than r²SCAN's do, so it probably exaggerates differences between layers. The slab's free faces can set its gap. The melt's height is fixed by an assumed volume for each oxide, which the added thickness mostly repeats.", "note": "This is one small glass. Its step scatters from glass to glass by 0.6 to 1.2 V, depending on the layer, so only the mean of many is a prediction. A state's shares are as the DFT code divides it among the atoms, and another division would give other shares.", "zero_of_the_shifts": "The blank only adds HfO₂ to HfO₂, which should shift nothing, yet its vacuum step lies 0.26 ± 0.05 V from that of the stack with no layer, for an unknown cause. So the zero of these shifts is unsure by about that much, and those from the blank were mostly more negative than the measured ones.", "r2SCAN": {"vacuum_step_hafnia_less_silica_eV": -1.05, "slab_gap_eV": 3.894, "highest_filled_state_shares": {"Si": 0.0, "O": 0.92, "Hf": 0.08, "P": 0.0, "Ta": 0.0}, "lowest_empty_state_shares": {"Si": 0.01, "O": 0.36, "Hf": 0.05, "P": 0.03, "Ta": 0.55}, "threshold_shift_V": -0.43, "largest_force_left_eV_per_angstrom": 0.076, "dopants": {"P": {"effective_coordination_number": 3.85, "oxygen_bond_angstrom": 1.533, "share_of_its_oxygens_on_Si": 0.23, "share_of_its_oxygens_on_Hf": 0.36}, "Ta": {"effective_coordination_number": 5.22, "oxygen_bond_angstrom": 1.947, "share_of_its_oxygens_on_Si": 0.09, "share_of_its_oxygens_on_Hf": 0.45}}, "Si_O_Si_bridges": 45, "oxygens_on_one_Si": 6, "O_O_bonds": 0}, "structure_from_the_learned_potentials": {"cell_angstrom": [10.5, 10.5, 30.0], "elements": "Si O Si O O O O O O Si O O Si O O O Si O O O Si O O O Si O O O O O Si O Si Si Si Si Si Si O O O O O Si Si O O O Si O O Si O Si Si O O Si O Si O O O O Si O O O O O Si O O Hf O O O O O O O O Hf Hf O Hf O O Hf O O O O O O O O O Hf Hf Hf Hf Hf Hf Hf O Hf O O O O O Hf Hf Hf Hf O O O Hf O O O Hf O O O Hf O O O O O Hf Hf O O O O Hf O Hf O O O O O O O O O P O P O O O P Ta O O O O O O P O O Ta P P O", "tags": "0010100110000100011111110000010100001110001101101101011001100100011011102112212211121121212121122212121112211112112122112222112222121221121212211111111111111111111111111111", "positions_angstrom": [[4.132, 8.754, 5.722], [2.688, 8.373, 5.02], [10.183, 9.455, 11.767], [7.721, 10.191, 6.084], [8.978, 8.392, 11.978], [3.812, 10.216, 6.33], [1.936, 1.716, 5.841], [2.759, 0.856, 12.767], [4.038, 9.251, 12.102], [5.612, 3.394, 6.434], [0.353, 2.418, 7.93], [10.269, 0.332, 6.437], [8.254, 7.881, 8.258], [9.193, 2.629, 10.11], [8.756, 3.938, 7.693], [3.432, 5.638, 8.14], [9.342, 2.672, 8.524], [4.577, 0.948, 10.001], [2.816, 6.918, 11.957], [3.838, 3.469, 9.697], [3.992, 7.854, 11.272], [6.19, 2.935, 10.645], [7.249, 0.624, 10.408], [1.381, 6.405, 9.795], [0.407, 1.832, 6.392], [3.043, 1.366, 8.11], [9.001, 9.326, 8.24], [4.945, 4.82, 6.011], [0.233, 7.231, 5.342], [0.973, 8.606, 11.322], [9.237, 6.753, 5.78], [3.517, 7.861, 9.682], [8.638, 3.799, 6.066], [2.546, 6.866, 8.765], [3.883, 5.871, 6.586], [1.753, 7.31, 5.868], [1.318, 6.996, 11.314], [5.882, 1.359, 10.863], [5.497, 0.962, 12.361], [9.83, 2.774, 5.565], [2.514, 5.866, 5.69], [5.71, 3.415, 8.038], [8.642, 1.627, 12.376], [9.944, 1.35, 13.279], [7.04, 8.724, 5.864], [0.702, 2.226, 12.72], [10.368, 10.287, 13.172], [8.46, 1.379, 8.046], [5.415, 3.858, 9.555], [9.805, 0.065, 10.646], [4.424, 7.41, 6.61], [9.058, 6.821, 12.368], [5.634, 8.903, 5.06], [6.73, 6.505, 10.633], [8.69, 1.235, 10.808], [9.16, 6.843, 7.403], [8.917, 5.226, 5.353], [3.344, 1.928, 9.575], [7.739, 7.35, 9.672], [3.354, 1.25, 6.542], [6.888, 8.104, 7.386], [0.049, 6.262, 12.025], [7.098, 3.296, 5.769], [4.581, 2.198, 6.03], [8.854, 0.055, 7.196], [2.068, 1.822, 10.618], [4.524, 0.256, 14.498], [1.863, 7.658, 7.487], [7.802, 6.008, 11.766], [5.532, 7.341, 11.322], [4.232, 0.126, 12.93], [8.114, 7.74, 5.118], [9.164, 1.428, 24.925], [6.866, 1.856, 19.602], [8.155, 4.856, 21.428], [6.355, 1.426, 24.976], [9.165, 4.931, 24.923], [7.964, 8.461, 21.351], [1.425, 3.177, 23.164], [3.92, 8.427, 24.926], [5.007, 8.49, 20.134], [8.261, 6.256, 19.076], [1.466, 8.479, 19.627], [10.459, 10.175, 24.552], [0.464, 9.733, 16.426], [4.126, 3.019, 20.831], [3.915, 1.433, 24.921], [5.782, 3.464, 20.012], [7.793, 1.428, 23.452], [5.306, 1.092, 20.689], [3.956, 6.676, 22.967], [2.561, 4.212, 17.544], [9.171, 8.429, 24.926], [8.436, 3.316, 19.112], [3.381, 2.359, 18.966], [3.912, 4.931, 24.927], [6.354, 4.926, 24.977], [3.95, 3.184, 22.966], [6.257, 7.054, 18.491], [5.209, 6.677, 24.552], [8.99, 9.719, 17.588], [2.544, 4.928, 23.45], [9.561, 3.353, 20.877], [8.964, 6.675, 20.903], [3.986, 6.718, 20.831], [6.675, 3.178, 23.163], [10.462, 6.677, 24.548], [0.88, 7.702, 17.754], [8.075, 0.132, 19.237], [7.998, 1.579, 21.326], [10.428, 1.316, 20.966], [9.201, 3.176, 22.969], [1.299, 5.039, 19.056], [1.402, 1.26, 19.592], [7.792, 4.928, 23.452], [4.089, 10.056, 20.831], [9.204, 10.176, 22.968], [1.106, 4.928, 24.974], [5.573, 6.043, 20.041], [9.182, 10.157, 20.815], [1.105, 1.426, 24.98], [6.362, 8.429, 24.978], [6.679, 10.176, 23.16], [5.205, 3.178, 24.55], [1.55, 1.836, 17.514], [2.459, 6.703, 19.46], [6.68, 6.679, 23.166], [5.212, 10.176, 24.55], [1.428, 10.178, 23.164], [3.955, 10.174, 22.969], [10.382, 8.257, 20.754], [9.205, 6.679, 22.966], [2.726, 1.4, 21.284], [2.548, 8.429, 23.452], [2.541, 1.428, 23.453], [0.054, 10.081, 19.056], [0.018, 5.351, 20.629], [1.431, 6.679, 23.158], [6.878, 1.58, 15.196], [10.455, 3.176, 24.552], [8.265, 3.411, 16.26], [7.797, 8.428, 23.453], [1.112, 8.426, 24.975], [2.691, 8.449, 21.366], [3.79, 2.294, 16.43], [6.039, 1.376, 17.758], [4.879, 8.053, 14.992], [10.318, 4.968, 17.847], [4.525, 9.815, 16.851], [8.899, 6.735, 13.978], [5.976, 5.34, 9.809], [4.234, 8.36, 16.261], [4.481, 7.448, 17.453], [8.269, 1.992, 15.753], [7.522, 8.496, 17.958], [8.65, 1.008, 16.832], [9.437, 1.881, 14.721], [2.792, 2.717, 17.562], [5.182, 0.992, 16.171], [8.836, 6.242, 16.313], [8.718, 8.68, 15.636], [6.619, 5.381, 17.424], [0.919, 3.225, 19.813], [2.596, 8.388, 15.992], [2.931, 3.399, 12.469], [1.103, 8.384, 16.401], [0.378, 7.442, 15.331], [2.66, 10.098, 19.354], [8.393, 4.829, 17.739], [2.184, 2.186, 12.178], [9.241, 7.305, 15.36], [3.117, 4.796, 21.165]]}, "structure_after_r2SCAN": {"cell_angstrom": [10.5, 10.5, 30.0], "elements": "Si O Si O O O O O O Si O O Si O O O Si O O O Si O O O Si O O O O O Si O Si Si Si Si Si Si O O O O O Si Si O O O Si O O Si O Si Si O O Si O Si O O O O Si O O O O O Si O O Hf O O O O O O O O Hf Hf O Hf O O Hf O O O O O O O O O Hf Hf Hf Hf Hf Hf Hf O Hf O O O O O Hf Hf Hf Hf O O O Hf O O O Hf O O O Hf O O O O O Hf Hf O O O O Hf O Hf O O O O O O O O O P O P O O O P Ta O O O O O O P O O Ta P P O", "tags": "0010100110000100011111110000010100001110001101101101011001100100011011102112212211121121212121122212121112211112112122112222112222121221121212211111111111111111111111111111", "positions_angstrom": [[4.132, 8.754, 5.722], [2.688, 8.373, 5.02], [10.199, 9.265, 11.869], [7.721, 10.191, 6.084], [9.068, 8.168, 12.285], [3.812, 10.216, 6.33], [1.936, 1.716, 5.841], [2.889, 0.754, 12.964], [4.073, 9.165, 12.07], [5.612, 3.394, 6.434], [0.353, 2.418, 7.93], [10.269, 0.332, 6.437], [8.254, 7.881, 8.258], [9.266, 2.517, 10.122], [8.756, 3.938, 7.693], [3.432, 5.638, 8.14], [9.342, 2.672, 8.524], [4.66, 0.902, 9.984], [2.87, 6.803, 11.921], [3.856, 3.41, 9.727], [4.031, 7.77, 11.254], [6.208, 2.896, 10.669], [7.305, 0.603, 10.519], [1.402, 6.326, 9.769], [0.407, 1.832, 6.392], [3.043, 1.366, 8.11], [9.001, 9.326, 8.24], [4.945, 4.82, 6.011], [0.233, 7.231, 5.342], [0.966, 8.446, 11.322], [9.237, 6.753, 5.78], [3.526, 7.839, 9.677], [8.638, 3.799, 6.066], [2.546, 6.866, 8.765], [3.883, 5.871, 6.586], [1.753, 7.31, 5.868], [1.357, 6.856, 11.308], [5.916, 1.32, 10.918], [5.507, 0.906, 12.412], [9.83, 2.774, 5.565], [2.514, 5.866, 5.69], [5.71, 3.415, 8.038], [8.822, 1.558, 12.464], [10.092, 1.17, 13.376], [7.04, 8.724, 5.864], [0.844, 2.087, 12.871], [10.511, 10.12, 13.217], [8.46, 1.379, 8.046], [5.434, 3.816, 9.574], [9.763, -0.137, 10.75], [4.424, 7.41, 6.61], [9.148, 6.558, 12.496], [5.634, 8.903, 5.06], [6.799, 6.445, 10.65], [8.776, 1.15, 10.895], [9.16, 6.843, 7.403], [8.917, 5.226, 5.353], [3.389, 1.855, 9.608], [7.786, 7.325, 9.686], [3.354, 1.25, 6.542], [6.888, 8.104, 7.386], [0.126, 6.065, 12.009], [7.098, 3.296, 5.769], [4.581, 2.198, 6.03], [8.854, 0.055, 7.196], [2.187, 1.65, 10.737], [4.725, -0.258, 14.542], [1.863, 7.658, 7.487], [7.854, 5.901, 11.777], [5.579, 7.278, 11.3], [4.334, -0.044, 13.005], [8.114, 7.74, 5.118], [9.478, 0.383, 25.217], [7.133, 0.889, 19.821], [8.435, 3.833, 21.719], [6.67, 0.381, 25.267], [9.479, 3.885, 25.214], [8.252, 7.458, 21.623], [1.74, 2.132, 23.455], [4.235, 7.382, 25.218], [5.27, 7.493, 20.305], [8.49, 5.356, 19.382], [1.758, 7.454, 19.883], [10.774, 9.13, 24.844], [0.766, 8.745, 16.671], [4.415, 1.983, 21.127], [4.23, 0.388, 25.213], [6.036, 2.472, 20.29], [8.107, 0.383, 23.744], [5.594, 0.057, 20.896], [4.271, 5.631, 23.258], [2.727, 3.197, 17.808], [9.485, 7.384, 25.218], [8.652, 2.406, 19.389], [3.616, 1.396, 19.261], [4.227, 3.886, 25.218], [6.668, 3.881, 25.268], [4.264, 2.139, 23.258], [6.501, 6.246, 18.826], [5.524, 5.632, 24.844], [9.307, 8.83, 17.8], [2.858, 3.883, 23.742], [9.793, 2.328, 21.144], [9.258, 5.658, 21.197], [4.237, 5.652, 21.114], [6.99, 2.132, 23.454], [10.776, 5.632, 24.839], [1.223, 6.708, 17.983], [8.447, -0.723, 19.434], [8.268, 0.578, 21.577], [10.728, 0.266, 21.278], [9.516, 2.131, 23.26], [1.49, 4.033, 19.287], [1.674, 0.242, 19.886], [8.106, 3.883, 23.744], [4.369, 9.031, 21.104], [9.518, 9.131, 23.26], [1.42, 3.883, 25.265], [5.842, 5.075, 20.316], [9.454, 9.151, 21.062], [1.419, 0.381, 25.271], [6.676, 7.384, 25.269], [6.993, 9.131, 23.452], [5.519, 2.133, 24.842], [1.84, 0.773, 17.788], [2.708, 5.65, 19.74], [6.994, 5.634, 23.457], [5.526, 9.131, 24.842], [1.743, 9.133, 23.456], [4.269, 9.129, 23.261], [10.677, 7.238, 21.014], [9.519, 5.634, 23.258], [3.021, 0.358, 21.567], [2.862, 7.384, 23.744], [2.856, 0.383, 23.744], [0.348, 9.067, 19.319], [0.282, 4.32, 20.908], [1.746, 5.634, 23.45], [7.14, 0.694, 15.361], [10.77, 2.131, 24.844], [8.321, 2.472, 16.677], [8.111, 7.383, 23.745], [1.426, 7.381, 25.267], [3.003, 7.405, 21.638], [4.054, 1.39, 16.72], [6.328, 0.428, 17.93], [5.122, 7.179, 15.069], [10.5, 4.116, 18.101], [4.728, 8.951, 16.861], [9.103, 6.103, 14.063], [6.039, 5.286, 9.813], [4.5, 7.448, 16.355], [4.827, 6.623, 17.587], [8.488, 1.16, 15.964], [7.86, 7.603, 18.272], [9.034, 0.065, 16.849], [9.583, 1.442, 14.888], [3.029, 1.718, 17.846], [5.437, 0.124, 16.328], [9.02, 5.217, 16.351], [8.972, 7.744, 15.94], [6.841, 4.582, 17.712], [1.091, 2.194, 20.012], [2.856, 7.371, 16.153], [3.055, 3.277, 12.525], [1.379, 7.385, 16.62], [0.602, 6.468, 15.563], [2.942, 9.077, 19.64], [8.572, 3.95, 18.018], [2.316, 2.047, 12.296], [9.459, 6.385, 15.541], [3.406, 3.755, 21.474]]}, "run_times": ["melt and quench of 2 cells with the learned potential PET-MAD, 64 runs (172 atoms): 2,113 to 5,304 s each on 4 vCPUs (AMD EPYC, Intel Xeon).", "r²SCAN relaxation, 128 runs (172 atoms): 117 to 1,075 s each on 16 vCPUs (AMD EPYC, Intel Xeon).", "HSE06 single point, 4 runs (172 atoms): 440 to 732 s each on 16 vCPUs (AMD EPYC, Intel Xeon)."]}